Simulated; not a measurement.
{"formula": "ThSi2", "space_group": "P6/mmm", "property": "relaxed structure and ground state", "method": {"name": "r²SCANh", "program": "dft", "in_general": "The crystal is relaxed with density functional theory in a plane-wave PAW code, using r²SCANh, a hybrid of r²SCAN with a tenth of exact exchange, with spin. DFT starts from a learned potential's guess (PET-MAD or PET-OMat) where that lies near the starting structure, and from the starting structure too where the guess goes far. A few collinear magnetic orders are tried wherever a moment survives, and the relaxation keeps the starting symmetry unless such an order lowers it. All this is at 0 K, for perfectly ordered crystals, without zero-point energy, spin–orbit coupling, a Hubbard U or long-range dispersion forces. Here r²SCAN relaxes each crystal first and searches its magnetic orders. r²SCANh then relaxes it again on a coarser k-mesh, and its energy is corrected to the usual mesh by the change that r²SCAN shows between the two. That leaves an error of about 2 meV per atom in an insulator, and up to 20 in a metal. Where both functionals give a crystal no moments and a gap of over 0.15 eV, and r²SCAN shows that the coarser mesh displaces its structure, that is corrected in the same way.", "caveats": ["Real samples usually lack some of their Si. This is the ideal structure, with none missing."]}, "notes": ["Thorium has no stable isotope, so this crystal is radioactive.", "r²SCANh began from r²SCAN's result, and ran on a coarser k-mesh. Its energy is corrected to the usual mesh by the change that r²SCAN shows between the two, which in a metal leaves it uncertain by 5 to 20 meV per atom."], "structure": {"cell": {"a": 4.107, "c": 4.175}, "sites": [["Th", "1a", 0, 0, 0], ["Si", "2d", "1/3", "2/3", 0.5]], "relaxed_in": "r²SCANh", "starting_structure": "a measured one from the Crystallography Open Database", "before_relaxation": {"space_group": "P6/mmm", "cell": {"a": 4.136, "c": 4.126}, "sites": [["Th", "1a", 0, 0, 0], ["Si", "2d", "1/3", "2/3", 0.5]]}}, "values": {"volume_Å3_per_atom": 20.33, "density_g_per_cm3": 7.85, "formation_energy_eV_per_atom": -0.643, "band_gap_eV": 0.0, "magnetic_order": "none"}, "measured": ["Measured at an unlisted temperature: a = 4.136 Å and c = 4.126 Å (Brown, Acta Crystallographica 14, 860, 1961; COD 2310354). The relaxed volume is 0.2% smaller."], "notes_on_the_results": {"notes": ["Relaxed ThSi₂: space group P6/mmm, 3 atoms in the primitive cell, 20.33 Å³ per atom, 7.85 g/cm³", "Neighbours: Th has 12 Si at 3.16 Å. Si has 3 Si at 2.37 Å and 6 Th at 3.16 Å.", "Formation energy: −0.643 eV per atom, from fcc Th (space group Fm-3m) and Si (space group Fd-3m).", "Magnetism: no moments. No lower state with moments came from a search in r²SCAN.", "r²SCAN had relaxed the crystal to 20.42 Å³ per atom.", "Band gap (r²SCANh): none, so it is a metal."]}, "run_times": {"this_calculation": ["r²SCAN single point, 13 runs: from 4 s (3 atoms, 9×9×9 k-mesh, spin-polarised, light settings) to 11 s (6 atoms, 450 k-points, spin-polarised, light settings) on 4 vCPUs, summing to 82 s.", "r²SCAN relaxation (3 atoms, 9×9×9 k-mesh, 6 steps): 8 s on 4 vCPUs (AMD EPYC).", "r²SCAN relaxation (3 atoms, 16×16×16 k-mesh, 5 steps): 8 s on 16 vCPUs (AMD EPYC).", "r²SCANh relaxation (3 atoms, 8×8×8 k-mesh, 4 steps): 77 s on 16 vCPUs (Intel Xeon).", "Together these used 29 vCPU-minutes."]}}